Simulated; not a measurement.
{"formula": "Rb2YPuS4", "space_group": "P2/m", "property": "magnetic ground state among collinear orders", "method": {"name": "r²SCAN+rVV10", "program": "dft", "known_error": "On compounds of Ce, Yb and the actinides in our tests, it told rightly whether a magnet has a net moment or is an antiferromagnet in 29 of 41, and gave moments to 30 of 43 that have no magnetic order."}, "notes": ["The moments are spins alone, and a site's is that within a sphere whose radius is about 0.4 of its atom's shortest bond.", "A label such as S2 counts that element's sites, in the structure's order.", "The values with spin–orbit coupling rest on a further run, with no atom moved and the spins started along c. All the others leave it out. A small change in an actinide's spin doesn't show that the coupling matters little.", "A partly filled 5f shell has several states in r²SCAN, and a calculation can end in one that is up to 0.1 eV per atom above the lowest, with another gap and another ranking of the magnetic orders.", "The moments on plutonium are the spins alone, without the orbital moment, which opposes the spin and is usually as large or larger. The real moments on plutonium, and their order, may be quite different, or they may vanish. With five 5f electrons plutonium's real moment is about 1 μB at most, and with six it is zero, so a larger spin here doesn't mean a larger real moment.", "r²SCAN puts the filled 5f levels of plutonium too high and the empty ones too low, so the real gap may be much wider than r²SCAN's."], "caution": "Some of these results are doubtful; see the notes after them.", "values": {"magnetic_order": "ferromagnetic", "kind_of_order_is_decided_in_this_method": false, "net_moment_μB_per_formula_unit": 5.0, "magnetisation_T": 0.26, "site_moments_μB": {"Pu": 4.73, "S2": -0.04}, "with_spin_orbit": {"sizes_of_spin_moments_μB": {"Pu": 4.54}, "net_spin_moment_μB_per_formula_unit": 4.85}, "without_it_on_the_same_k_points": {"sizes_of_spin_moments_μB": {"Pu": 4.73}, "net_spin_moment_μB_per_formula_unit": 5.0}, "list_of_orders": [{"order": "spins opposed in none of the Pu–Pu pairs at 4.12 Å, none at 7.09 Å and all at 7.95 Å", "energy_meV_per_magnetic_atom": -0.4}, {"order": "spins opposed in all of the Pu–Pu pairs at 4.12 Å, none at 7.09 Å and all at 7.95 Å", "energy_meV_per_magnetic_atom": -0.2}, {"order": "spins opposed in all of the Pu–Pu pairs at 4.12 Å, all at 7.09 Å and none at 7.95 Å", "energy_meV_per_magnetic_atom": -0.2}, {"order": "parallel spins", "energy_meV_per_magnetic_atom": 0}]}, "structure": {"cell": {"a": 7.09, "b": 4.117, "c": 7.95, "beta": 107.33}, "sites": [["Rb", "1a", 0, 0, 0], ["Rb", "1e", 0.5, 0.5, 0], ["Y", "1f", 0, 0.5, 0.5], ["Pu", "1g", 0.5, 0, 0.5], ["S", "2m", 0.227, 0, 0.6943], ["S", "2n", 0.2638, 0.5, 0.3049]], "relaxed_in": "r²SCAN+rVV10", "starting_structure": "a calculated one from the Alexandria database"}, "ground_state": {"method": "r²SCAN+rVV10", "program": "dft", "energy_above_hull_meV_per_atom": 2}, "notes_on_the_results": {"notes": ["By their coarse meshes of k-points, the list's energies can be several meV off.", "The lowest orders that were compared lie within 1 meV per magnetic atom of each other, so in this method the crystal would order only below about 10 K, if at all, unless other pairs of spins couple more strongly.", "The magnetic order is undecided, since the lowest states are too close to rank with confidence. One of them has opposed spins and no net moment, and the values are for another.", "This is the lowest state found from eight collinear starts. The list's distances and energies, per Pu, are from rougher runs with fewer k-points, on the structure relaxed from parallel spins. The differences below zero are too small for those runs to tell, and the lowest had no final run. The gap depends on the order: in r²SCAN+rVV10 and on the same k-points, another state, with opposed spins and no net moment, has a gap that is 0.30 eV wider. In the rougher runs, an opposed order at −0.2 meV per Pu has a gap in r²SCAN+rVV10 that is 0.37 eV wider than parallel spins'. The list leaves out further states, from +0.1 up."]}}